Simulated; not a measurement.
{"film": "amorphous Y₂O₃", "guest": "Mn", "charge": "0", "method": "Plane-wave PAW DFT in our DFT code, at Γ, in fixed periodic cells with one added atom of the guest. Many starts were proposed by a learned potential, and r²SCAN found every structure here, with a cutoff of 330 eV, coarse grids and a held total spin. Energies are single points at those structures, with a free spin and the program's search for lower electronic states, in r²SCAN, r²SCAN+rVV10 and PBEsol at 570 eV, and in HSE06 and DD-PBE0 at 510 eV. (The cutoffs are smooth, and the program's warnings quote their upper ends, 10% higher.) Another method may prefer another site, spin or path than r²SCAN's. DD-PBE0 is PBE0 with 1/ε∞ of exact exchange, here 0.26. A full shell with a wide gap was tested for a magnetic state only in r²SCAN. There is no spin–orbit coupling, and no thermal or zero-point term. A cell's highest filled and lowest empty Kohn–Sham levels are given where they lie at the guest, shifted for its images, which can put them outside the gap.", "cells": "The film is modelled by 6 periodic cells, with no surface, which were chosen from 12 for a low energy and a wide gap. First the learned potential PET-MAD-S 1.6 quenched them from the melt at a median rate of about 600 K/ps, with springs to keep hot anions from pairing. r²SCAN, in an earlier build of our DFT code, then aged each by keeping whichever of over 100 local disturbances lowered it, and r²SCAN+rVV10 relaxed it to zero stress. This record uses 1 of them. Cell 1 is left out, as its film partly crystallised during the searches.", "check_against_measurements": "This film and charge haven't been checked. In the method's main check, which it missed, singly charged ions' barriers in SiO₂ and As₂Se₃ were about a quarter too low. Six looser comparisons were from 56% too low to 31% too high, and four disputed or doubtful measurements were missed by factors of 2 to 9.", "known_errors": "Cells' barriers scatter by a median 21% of their mean. A missed chain leaves a barrier too high, and a missed site too low. Searched twice as hard from another seed, 11 barriers under 2.8 eV moved by a mean of 7% (37% at worst). Higher ones are usually too high: 11 moved by a mean of 12% (39% at worst), mostly downwards. The RPA, at r²SCAN's structures, differed from 113 full shells' barriers by a mean of 4%, and VASP's r²SCAN from 14 barriers by 1%. In cells four times as large, 9 barriers at charge +1 moved by a mean of 1.4%, and 3 other saddles weren't found again. Real films have rarer and deeper traps, and other defects, than a few small cells do.", "film_alone": {"atoms_in_a_cell": {"O": 63, "Y": 42}, "density_g_per_cm3": 5.19, "r²SCAN_permittivity_at_Γ_as_a_median_of_three_cells": {"static": 17.87, "optical": 3.85}, "gap_at_Γ_eV": {"r²SCAN": 4.22, "r²SCAN+rVV10": 4.15, "PBEsol": 3.64, "HSE06": 5.21, "DD-PBE0": 6.03}}, "definitions": "A cell's barrier is the highest top on the lowest chain of hops found that takes the guest from its lowest site to a site at least 10 Å away, and counts from the lowest site. The search, in r²SCAN, pulled the guest from the low sites in many directions, ran elastic bands between some of them, converged the saddles that mattered, and relaxed to both sides of each. The other methods were run only at the first site and r²SCAN's one or two highest tops, so they can miss their own highest. It's that atom's own barrier, with no field and no other defect. The charge is the whole cell's, and the barrier has no correction for its images. The film's strain energy is that of its atoms as they stand, with the guest taken away, over the untouched film. Its lasting change compares the last site with the first, each emptied and relaxed. Two of the film's atoms count as bonded up to 0.33 Å over their covalent radii's sum, unless both are Si, Ge, B or P and they share two or more N, O or C neighbours. A bond is listed as broken or made only if their distance also changes by over 0.5 Å, and a metal's contacts with metals, Si or Ge aren't listed.", "this_charge's_mean_energy_over_the_stablest_at_mid-gap_eV": {"r²SCAN": 2.67, "HSE06": 3.52}, "mean_barrier_eV": {"r²SCAN": 2.61, "r²SCAN+rVV10": 2.61, "PBEsol": 2.57, "HSE06": 2.53, "DD-PBE0": 2.54}, "methods_spread_percent_of_r²SCAN's": 3, "rates": {"about": "log₁₀ of the rate a second of such a move, from each method's mean barrier, with an assumed prefactor of 10¹³ a second, no field, and the film and the charge unchanged. An error of 0.2 eV is 1.5 powers of ten at 400 °C.", "100 °C": {"r²SCAN": -22.3, "r²SCAN+rVV10": -22.3, "PBEsol": -21.7, "HSE06": -21.2, "DD-PBE0": -21.3, "r²SCAN's_slowest_and_fastest_cells": [-22.2, -22.2]}, "400 °C": {"r²SCAN": -6.5, "r²SCAN+rVV10": -6.5, "PBEsol": -6.2, "HSE06": -5.9, "DD-PBE0": -6.0, "r²SCAN's_slowest_and_fastest_cells": [-6.5, -6.5]}}, "by_cell": {"cell 2": {"search": "13 paths that a learned potential proposed, 280 pulls and 17 bands met 182 sites and 51 converged saddles, in 16,077 force calls, of which the last 3,885 gained little or nothing.", "barrier_eV": {"r²SCAN": 2.61, "r²SCAN+rVV10": 2.61, "PBEsol": 2.57, "HSE06": 2.53, "DD-PBE0": 2.54}, "r²SCAN": {"lowest_site": {"film's_bonds_changed": {"broken": {"Y–O": 10}, "made": {"Y–O": 9}}, "neighbours_Å": "O 1.89, O 1.91, O 2.15, Y 3.06", "guest's_Bader_charge_e": 0.44, "cell's_moment_μB": 3.0, "guest's_Hirshfeld_moment_μB": 3.46, "highest_filled_level": {"over_the_film's_valence_edge_eV": 3.26, "share_on_the_guest": 0.33}, "film's_strain_energy_eV": 1.63, "atoms_within_3.6_Å_of_the_guest_xyz": "O -1.37 -0.98 0.85; O 0.97 1.34 -0.95; O 1.64 -0.74 1.17; Y -2.48 1.14 0.85; Y -0.03 -1.58 2.59; Y 0.47 -1.84 -2.40; Y 2.99 0.50 -0.60; O 2.47 -1.56 -1.30; Y 0.46 3.17 0.24; O 1.69 2.11 1.87; Y -2.67 -1.82 -0.86; O -1.89 2.76 -0.61; O -0.12 -0.10 -3.59"}, "highest_top": {"distance_from_the_lowest_site_Å": 2.8, "film's_bonds_changed_since_then": {"broken": {"Y–O": 8}, "made": {"Y–O": 11}}, "neighbours_Å": "O 2.16, O 2.17, O 2.17, O 2.42, O 2.60, Y 2.60, O 2.61, Y 2.65", "guest's_Bader_charge_e": 0.96, "cell's_moment_μB": 3.0, "guest's_Hirshfeld_moment_μB": 3.68, "highest_filled_level": {"over_the_film's_valence_edge_eV": 3.37, "share_on_the_guest": 0.56}, "film's_strain_energy_eV": 2.35, "atoms_within_3.6_Å_of_the_guest_xyz": "O -0.57 1.72 1.17; O 0.55 -1.57 1.39; O 1.46 -0.88 -1.35; O -1.55 -1.58 -0.98; O -1.93 1.17 -1.29; Y -0.05 0.15 2.60; O 2.21 0.64 1.24; Y -0.49 -0.14 -2.60; O 0.84 1.72 -1.89; Y -0.56 2.95 -0.71; Y 2.78 0.97 -0.95; Y -1.22 -2.79 1.01; O -2.53 -0.99 1.81; Y -3.27 -0.33 -0.26; Y 1.96 -2.67 -0.17"}, "hops": [{"top_eV": 2.61, "neighbours_at_the_top_Å": "O 2.16, O 2.17, O 2.17, O 2.42, O 2.60, Y 2.60, O 2.61, Y 2.65", "next_site_eV": 1.28, "neighbours_there_Å": "O 1.88, O 1.91, O 2.00", "guest_moves_Å": 4.7, "film's_largest_move_Å": 1.4, "lesser_sites_passed": 5}, {"top_eV": 1.92, "neighbours_at_the_top_Å": "O 1.88, O 1.99, O 2.02", "next_site_eV": 1.03, "neighbours_there_Å": "O 1.96, O 2.02, O 2.06, Y 3.18", "guest_moves_Å": 1.9, "film's_largest_move_Å": 0.6, "lesser_sites_passed": 1}, {"top_eV": 1.63, "neighbours_at_the_top_Å": "O 1.99, O 2.13, Y 2.87, Y 3.22", "next_site_eV": 0.68, "neighbours_there_Å": "O 1.93, O 1.95, O 2.45, Y 3.19", "guest_moves_Å": 2.1, "film's_largest_move_Å": 0.9, "lesser_sites_passed": 2}, {"top_eV": 1.81, "top_is": "the highest point of a pull or a band, as no saddle converged", "neighbours_at_the_top_Å": "O 1.85, O 2.17, O 2.25, O 2.63, Y 2.83, Y 3.07", "next_site_eV": 1.11, "neighbours_there_Å": "O 1.83, O 1.94, O 2.15, Y 2.95", "guest_moves_Å": 2.1, "film's_largest_move_Å": 1.2, "lesser_sites_passed": 1}, {"top_eV": 1.59, "neighbours_at_the_top_Å": "O 1.78, O 1.96, O 2.56, Y 2.73", "next_site_eV": 1.05, "neighbours_there_Å": "O 1.81, O 1.90, O 2.37, Y 2.76", "guest_moves_Å": 0.6, "film's_largest_move_Å": 1.6}, {"top_eV": 2.0, "neighbours_at_the_top_Å": "O 1.89, O 1.91, O 2.03", "next_site_eV": 1.83, "neighbours_there_Å": "O 1.90, O 1.93, O 2.00, Y 2.67", "guest_moves_Å": 1.1, "film's_largest_move_Å": 1.0}], "film's_bonds_changed_at_the_end": {"broken": {"Y–O": 13}, "made": {"Y–O": 16}}, "lasting_change_in_the_film_eV": 0.15}}}, "doubts": ["Some of these results are doubtful; see the notes after them."], "notes_on_the_results": {"doubts": ["At the highest top in cell 2, in r²SCAN and r²SCAN+rVV10, an electron lies in the film, away from the guest."]}, "run_times": ["further relaxations at one charge, in r²SCAN at the searches' cutoff, in our DFT code (106 atoms): 154 s on one H100.", "a stretch of the search for hops, in r²SCAN at the searches' cutoff, in our DFT code, 3 runs (106 atoms): 831 to 1,341 s each on one H100.", "searches for saddles and their ends with a learned potential, and not DFT, 2 runs (106 atoms): 404 to 406 s each on one shared H100.", "saddles from proposed paths, in r²SCAN at the searches' cutoff, in our DFT code (106 atoms): 765 s on one H100.", "bands that could complete a lower chain, in r²SCAN at the searches' cutoff, in our DFT code, 2 runs (106 atoms): 105 to 123 s each on one H100.", "single points in r²SCAN, with the search for lower states, in our DFT code, 4 runs (105 to 106 atoms): 189 to 1,751 s each on 8 vCPUs (AMD EPYC 9755).", "single points in r²SCAN, then r²SCAN+rVV10, then PBEsol, with the search for lower states, in our DFT code, 2 runs (106 atoms): 292 to 828 s each on 8 vCPUs (AMD EPYC 9755).", "single points in HSE06, then DD-PBE0, with the search for lower states, in our DFT code, 2 runs (106 atoms): 30 to 33 s each on one H100.", "relaxations of the film with the guest taken out, in r²SCAN at the searches' cutoff, in our DFT code (105 atoms): 379 s on 4 vCPUs (AMD EPYC 9755)."]}